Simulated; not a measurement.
{"guest": "Hf", "face": "C54-TiSi₂(131)", "about": "Hf in place of Si, from the face inwards. That bears on whether it gathers at the face of a growing film of TiSi2, or is buried in it. The face was cut from the crystal with a = 4.81, b = 8.27, c = 8.54 Å, with Si and Ti outermost.", "method": "Plane-wave PAW DFT in VASP 6.6.1, with its usual datasets at 450 eV. rev-vdW-DF2 made the structures, from the proposals of the learned potential PET-MAD. RPBE, BEEF-vdW and r²SCAN+rVV10 are single points on those, with all lengths scaled to each one's own lattice. The face is an ideal one, in a small cell with no other defect, and energies are electronic unless they say otherwise. The slab is Ti20Si40, 9.8 Å thick with its lowest 18 atoms held, in a cell of 0.74 nm² by 23.3 Å. Its k-mesh is 3×2 shifted for structures and 4×4 shifted for energies, which are extrapolated from a Gaussian smearing of 0.2 eV, and have a dipole correction. The slab's runs have no spin, and each state was tested for a magnet from one start in rev-vdW-DF2. Against rev-vdW-DF2's, lengths are +0.7% in RPBE, -0.1% in BEEF-vdW, -0.4% in r²SCAN+rVV10. The guest is counted from solid Hf, and the atom that it replaces from solid Si, which needn't be in equilibrium with this compound.", "search": "One Si atom was replaced in each of 4 of its planes. At each site, PET-MAD relaxed 32 starts up to 1.5 Å off the site, and DFT the lowest one or two that stayed within 2.4 Å of it and left the other atoms on theirs. Any structure in which whole planes of the film had slid was set aside, even if lower, since these values are for the unfaulted film. The guest may be lower between the atoms, on top of the face, or where a neighbour has filled the site, none of which is sought here, and nor is any barrier.", "known_errors": ["Our check against measurements, mostly quoted ones, had only lone atoms in pure metals, with no halogen and only two on a lattice site. It added the interstitials' zero-point energies. For the deepest H's energy against the enthalpy of solution in the bulk, in 14 cases (H), rev-vdW-DF2 was off by a mean 0.11 eV (24% of their mean size), and by 21% in the changes between them, which met our mark. The first figure is 42% in RPBE, 52% in BEEF-vdW and 23% in r²SCAN+rVV10. For the face's state against the deepest, beside the enthalpy of segregation, in 15 cases (C, S, Si and H), rev-vdW-DF2 was off by a mean 0.29 eV (23% of their mean size), and by 56% in the changes between them, which missed our mark. The first figure is 25% in RPBE, 25% in BEEF-vdW and 30% in r²SCAN+rVV10. Those on a lattice site were off by 0.70 eV (50%) and 0.75 eV (79%), against measurements that we had marked beforehand as weak.", "In random samples, the differences between a case's states and tops moved by a mean 0.01 eV (1% of their mean size) and at most 0.10 eV, in 174 cases, with two more k-points each way in rev-vdW-DF2. Lone atoms' formation energies then moved by a mean 0.01 eV (1% of their mean size) and at most 0.14 eV, in 171 cases. The Bader charges' grid wasn't tested.", "Our DFT code, a second code with its own datasets, differed on the energies between states and tops by a mean 0.02 eV (1% of their mean size) and at most 0.14 eV, in 122 cases, and in r²SCAN+rVV10 by a mean 0.02 eV (1% of their mean size) and at most 0.15 eV, in 122 cases. It didn't repeat the formation energies.", "On lattice sites, a larger slab moved those differences in rev-vdW-DF2 by a mean 0.11 eV (13% of their mean size) and at most 0.53 eV, in 18 cases, and the formation energies by a mean 0.09 eV (5% of their mean size) and at most 0.59 eV, in 20 cases.", "Between the atoms, a larger slab moved those differences in rev-vdW-DF2 by a mean 0.08 eV (4% of their mean size) and at most 0.37 eV, in 9 cases, and the formation energies by a mean 0.05 eV (4% of their mean size) and at most 0.20 eV, in 9 cases.", "With three times the starts, on the same potential, 1 of 119 states and 1 of 15 tops were new or over 0.05 eV lower."], "sites": [{"site_under_the_outermost_atoms_Å": 0.0, "the_guest_lies": "in the site", "formation_energy_eV": {"rev-vdW-DF2": 1.15, "RPBE": 1.17, "BEEF-vdW": 1.2, "r²SCAN+rVV10": 1.25, "range": "0.10 eV, 8% of their mean size", "signs": "agree"}, "energy_over_that_at_4.6_Å_eV": {"rev-vdW-DF2": -0.05, "RPBE": -0.09, "BEEF-vdW": -0.08, "r²SCAN+rVV10": -0.01, "range": "0.08 eV, of values near zero", "signs": "too near zero to tell"}, "in_rev-vdW-DF2": {"move_off_the_site_Å": 0.2, "height_over_the_clean_face's_outermost_atoms_Å": 0.18, "nearest_neighbours_Å": {"Ti": [2.63, 2.71, 2.89, 2.94], "Si": [2.67, 2.73, 2.92, 3.02]}, "bader_charge_e": 0.53, "largest_move_of_a_film_atom_Å": 0.17, "it_and_its_neighbours_Å": "Hf 0.00 0.00 0.18; Ti -1.28 -2.14 -0.66; Si 1.50 -2.09 -0.52; Ti 0.88 2.42 -0.65; Si -2.72 -0.07 0.09; Ti -1.28 0.63 -2.34; Si 1.48 0.59 -2.27; Ti 2.94 -0.01 -0.02; Si -1.81 2.32 -0.50"}}, {"site_under_the_outermost_atoms_Å": 0.5, "the_guest_lies": "beside or over the vacancy, rather than in it", "formation_energy_eV": {"rev-vdW-DF2": 0.05, "RPBE": 0.06, "BEEF-vdW": 0.07, "r²SCAN+rVV10": 0.01, "range": "0.06 eV, of values near zero", "signs": "too near zero to tell"}, "energy_over_that_at_4.6_Å_eV": {"rev-vdW-DF2": -1.15, "RPBE": -1.2, "BEEF-vdW": -1.21, "r²SCAN+rVV10": -1.25, "range": "0.10 eV, 8% of their mean size", "signs": "agree"}, "in_rev-vdW-DF2": {"move_off_the_site_Å": 0.8, "height_over_the_clean_face's_outermost_atoms_Å": -0.17, "nearest_neighbours_Å": {"Si": [2.7, 2.72, 2.85, 2.86, 2.89, 3.26], "Ti": [2.75, 3.01, 3.18, 3.2]}, "bader_charge_e": 1.02, "largest_move_of_a_film_atom_Å": 1.16, "it_and_its_neighbours_Å": "Hf 0.00 0.00 -0.17; Si -2.59 0.70 -0.47; Si -0.80 -2.40 0.83; Ti 1.02 -1.19 -2.42; Si -1.66 -1.17 -2.16; Si 2.35 -1.63 -0.05; Si 1.46 2.49 -0.09; Ti -1.21 2.76 -0.03; Ti -1.12 1.25 -2.86; Ti 3.11 0.63 -0.60; Si 1.58 1.24 -2.73"}}, {"site_under_the_outermost_atoms_Å": 2.8, "the_guest_lies": "in the site", "formation_energy_eV": {"rev-vdW-DF2": 1.03, "RPBE": 1.05, "BEEF-vdW": 1.1, "r²SCAN+rVV10": 1.05, "range": "0.07 eV, 7% of their mean size", "signs": "agree"}, "energy_over_that_at_4.6_Å_eV": {"rev-vdW-DF2": -0.16, "RPBE": -0.21, "BEEF-vdW": -0.18, "r²SCAN+rVV10": -0.2, "range": "0.05 eV, 27% of their mean size", "signs": "agree"}, "in_rev-vdW-DF2": {"move_off_the_site_Å": 0.13, "height_over_the_clean_face's_outermost_atoms_Å": -2.88, "nearest_neighbours_Å": {"Si": [2.66, 2.68, 2.76, 2.77, 2.81, 3.07, 3.1, 3.11, 3.21], "Ti": [2.71, 2.72, 2.81, 2.84, 2.89]}, "bader_charge_e": 0.86, "largest_move_of_a_film_atom_Å": 0.25, "it_and_its_neighbours_Å": "Hf 0.00 0.00 -2.88; Si 1.49 2.11 -2.23; Si -0.75 -2.49 -2.21; Ti 0.77 -1.89 -4.65; Ti -1.44 2.19 -2.18; Si -2.76 0.05 -2.83; Si 1.41 0.54 -5.20; Si 1.32 -0.63 -0.48; Ti -1.40 0.62 -5.24; Ti -1.40 -0.69 -0.51; Ti 2.89 -0.01 -2.80; Si 0.02 2.61 -4.49; Si 0.02 1.40 -0.11; Si -1.97 -1.76 -4.52; Si 2.07 -2.36 -2.23"}}, {"site_under_the_outermost_atoms_Å": 4.6, "the_guest_lies": "in the site", "formation_energy_eV": {"rev-vdW-DF2": 1.19, "RPBE": 1.25, "BEEF-vdW": 1.28, "r²SCAN+rVV10": 1.26, "range": "0.09 eV, 7% of their mean size", "signs": "agree"}, "in_rev-vdW-DF2": {"move_off_the_site_Å": 0.04, "height_over_the_clean_face's_outermost_atoms_Å": -4.54, "nearest_neighbours_Å": {"Ti": [2.66, 2.66, 2.85, 2.87, 2.9], "Si": [2.68, 2.69, 2.77, 2.79, 2.82, 3.12, 3.15, 3.15, 3.22]}, "bader_charge_e": 0.83, "largest_move_of_a_film_atom_Å": 0.19, "it_and_its_neighbours_Å": "Hf 0.00 0.00 -4.54; Ti 0.72 2.48 -5.17; Ti -1.43 -2.15 -5.19; Si 1.45 -2.15 -5.20; Si -0.80 1.85 -2.77; Si 1.33 -0.65 -2.21; Si -2.79 -0.04 -4.59; Si 1.35 0.68 -6.92; Ti 2.85 -0.02 -4.56; Ti -1.47 -0.59 -2.15; Ti -1.43 0.66 -6.98; Si -2.01 2.32 -5.12; Si 2.02 1.73 -2.85; Si -0.03 -2.67 -2.86; Si 0.02 -1.42 -7.43"}}], "run_times": ["rev-vdW-DF2 single points on a crystal at several volumes in VASP, 3 runs (2 to 6 atoms): 280 to 784 s each on 16 vCPUs (AMD EPYC, Intel Xeon).", "RPBE single points on a crystal at several volumes in VASP, 3 runs (2 to 6 atoms): 23 to 281 s each on 16 vCPUs (AMD EPYC).", "BEEF-vdW single points on a crystal at several volumes in VASP, 3 runs (2 to 6 atoms): 395 to 917 s each on 16 vCPUs (AMD EPYC).", "r²SCAN+rVV10 single points on a crystal at several volumes in VASP, 3 runs (2 to 6 atoms): 334 to 1,004 s each on 16 vCPUs (AMD EPYC, Intel Xeon).", "a search with the learned potential PET-MAD, 5 runs (60 atoms): 58 to 87 s each on 16 vCPUs (AMD EPYC).", "rev-vdW-DF2 relaxation of a slab in VASP, with the learned potential PET-MAD choosing the steps, 7 runs (60 atoms): 542 to 3,076 s each on 16 vCPUs (AMD EPYC, Intel Xeon).", "rev-vdW-DF2 single point on a slab in VASP, with Bader's charges by critic2, 5 runs (60 atoms): 597 to 943 s each on 16 vCPUs (AMD EPYC, Intel Xeon).", "RPBE, BEEF-vdW and r²SCAN+rVV10 single points on a slab in VASP, 5 runs (60 atoms): 1,854 to 3,508 s each on 16 vCPUs (AMD EPYC, Intel Xeon).", "rev-vdW-DF2 test for spin in VASP, 5 runs (60 atoms): 962 to 1,679 s each on 16 vCPUs (AMD EPYC, Intel Xeon)."]}